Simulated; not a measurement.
{"formula": "C11H16N4O", "space_group": "P-1", "property": "relaxed structure and formation energy", "method": {"name": "r²SCAN+rVV10", "program": "dft", "known_error": "On molecular and organic crystals with hydrogen in our tests, none with a Hubbard U, it put 14 formation energies 0.1 eV per atom below their measured enthalpies, and made volumes 5% too small, on average. Its competing phases and elements may have used any of our builds. Put on one zero, their energies agreed within 0.13 meV per atom in nine of ten, but about one magnetic run in fifty ended in another state."}, "notes": ["The hull is built from a list of measured and predicted phases of these elements, in the same method. Most of those were relaxed by a learned potential and then loosely by DFT, which in a few left the potential's cell as it was.", "The formation energy leaves out zero-point energy, which matters with so much hydrogen.", "The cohesive energy is relative to free atoms, and not to free molecules.", "An organic compound can lie far above the hull and still keep, since its bonds change only over high barriers.", "The groups are judged by their atoms' distances, and leave out bonds to metals.", "A label such as C1 counts that element's sites, in the structure's order.", "The formation energy is relative to graphite, H₂ molecules, O₂ molecules and N₂ molecules.", "Our list of phases has no other structure of this formula, so none was compared.", "In a crystal of molecules, the gap in r²SCAN+rVV10 was typically 35 to 45% narrower than by G₀W₀ in our tests."], "structure": {"cell": {"a": 6.759, "b": 7.21, "c": 11.884, "alpha": 86.56, "beta": 81.85, "gamma": 64.06}, "sites": [["C", "2i", 0.0078, 0.3662, 0.1964], ["C", "2i", 0.127, 0.1384, 0.9158], ["C", "2i", 0.1575, 0.7154, 0.4869], ["C", "2i", 0.1601, 0.1857, 0.2514], ["C", "2i", 0.1984, 0.5974, 0.8367], ["C", "2i", 0.2754, 0.404, 0.8858], ["C", "2i", 0.2798, 0.6928, 0.3677], ["C", "2i", 0.3458, 0.1799, 0.6229], ["C", "2i", 0.3685, 0.1437, 0.2826], ["C", "2i", 0.4441, 0.9481, 0.33], ["C", "2i", 0.4796, 0.2816, 0.939], ["H", "2i", -0.011, 0.8398, 0.4896], ["H", "2i", 0.009, 0.1126, 0.8731], ["H", "2i", 0.0864, 0.1349, 1.0078], ["H", "2i", 0.1436, 0.5709, 0.5088], ["H", "2i", 0.1674, 0.8352, 0.6262], ["H", "2i", 0.2004, 0.645, 0.3088], ["H", "2i", 0.2932, 0.0182, 0.8901], ["H", "2i", 0.2256, 0.1187, 0.6509], ["H", "2i", 0.2793, 0.6981, 0.8272], ["H", "2i", 0.2758, 0.3396, 0.6518], ["H", "2i", 0.3725, 0.1803, 0.53], ["H", "2i", 0.4506, 0.5758, 0.3676], ["H", "2i", 0.4392, 0.2773, 0.0314], ["H", "2i", 0.4512, 0.2431, 0.2749], ["H", "2i", 0.4045, 0.6493, 0.0797], ["H", "2i", 0.4372, 0.8772, 0.0924], ["O", "2i", 0.2768, 0.7574, 0.5631], ["N", "2i", 0.0556, 0.5264, 0.1695], ["N", "2i", 0.1086, 0.0271, 0.2784], ["N", "2i", 0.1187, 0.3363, 0.8797], ["N", "2i", 0.2841, 0.8845, 0.3257]], "relaxed_in": "r²SCAN+rVV10", "before_relaxation": {"source": "a measured one from the Crystallography Open Database", "space_group": "P-1", "cell": {"a": 6.913, "b": 7.339, "c": 12.183, "alpha": 86.09, "beta": 82.18, "gamma": 63.75}, "sites": [["C", "2i", 0.0102, 0.3631, 0.1978], ["C", "2i", 0.1147, 0.1499, 0.9156], ["C", "2i", 0.1596, 0.7141, 0.4829], ["C", "2i", 0.161, 0.1829, 0.253], ["C", "2i", 0.192, 0.5976, 0.8341], ["C", "2i", 0.2656, 0.4079, 0.8829], ["C", "2i", 0.2797, 0.6962, 0.3681], ["C", "2i", 0.3563, 0.176, 0.6195], ["C", "2i", 0.3642, 0.1414, 0.2841], ["C", "2i", 0.4376, 0.9497, 0.332], ["C", "2i", 0.4687, 0.2838, 0.9349], ["H", "2i", 0.0142, 0.824, 0.4845], ["H", "2i", 0.0148, 0.1252, 0.8784], ["H", "2i", 0.0726, 0.1537, 0.9941], ["H", "2i", 0.1475, 0.5891, 0.5031], ["H", "2i", 0.18, 0.825, 0.613], ["H", "2i", 0.2113, 0.6533, 0.3174], ["H", "2i", 0.2585, 0.043, 0.8988], ["H", "2i", 0.2615, 0.1109, 0.6333], ["H", "2i", 0.2616, 0.6818, 0.8244], ["H", "2i", 0.2869, 0.3078, 0.6529], ["H", "2i", 0.3878, 0.1903, 0.541], ["H", "2i", 0.4279, 0.5926, 0.3687], ["H", "2i", 0.433, 0.2731, 0.0133], ["H", "2i", 0.4347, 0.2248, 0.2746], ["H", "2i", 0.4358, 0.6518, 0.0784], ["H", "2i", 0.4606, 0.8494, 0.0968], ["O", "2i", 0.2737, 0.7527, 0.5594], ["N", "2i", 0.0603, 0.5185, 0.1708], ["N", "2i", 0.1089, 0.0286, 0.2799], ["N", "2i", 0.1121, 0.3434, 0.8782], ["N", "2i", 0.2823, 0.8873, 0.328]]}}, "values": {"formation_energy_eV_per_atom": -0.122, "energy_above_hull_meV_per_atom": 183, "cohesive_energy_eV_per_atom": 4.63, "band_gap_eV": 3.86, "gap_is_direct": false, "least_direct_gap_eV": 3.94, "density_g_per_cm3": 1.42, "volume_Å3_per_atom": 8.06, "magnetic_order": "none", "covalent_groups_of_non_metals_per_formula_unit": {"C11H16N4O": 1}, "dimensions_of_bonding": 0, "is_polar": false, "nearest_neighbours_Å": {"H–O": 0.98, "C–H": 1.08, "C–N": 1.34, "N–N": 1.35}, "neighbours": {"C1, C4, C6 and C10": "1 N at 1.34 to 1.36 Å and 2 C at 1.38 to 1.48 Å", "C2": "3 H at 1.09 Å and 1 N at 1.44 Å", "C3": "2 H at 1.10 Å (108° apart), 1 O at 1.42 Å and 1 C at 1.51 Å (O–C–C 109°)", "C5 and C9": "1 H at 1.08 Å and 2 C at 1.38 to 1.41 Å (C–C–C 105°)", "C7": "2 H at 1.09 Å (109° apart), 1 N at 1.45 Å and 1 C at 1.51 Å (N–C–C 112°)", "C8 and C11": "3 H at 1.09 to 1.10 Å and 1 C at 1.48 Å", "H1, H2, H3, H4, H6, H7, H8, H9, H10, H11, H12, H13, H14, H15 and H16": "1 C at 1.08 to 1.10 Å", "H5": "1 O at 0.98 Å, facing 1 N at 1.91 Å (O–H···N 161°)", "O": "1 H at 0.98 Å and 1 C at 1.42 Å", "N1 and N2": "1 C at 1.34 Å and 1 N at 1.35 Å (C–N–N 105°)", "N3 and N4": "1 N at 1.35 Å and 2 C at 1.35 to 1.45 Å"}, "lowest_mixture_of_other_formulas": [{"formula": "NH3", "space_group": "P2_13", "share_of_atoms": 0.375, "formation_energy_eV_per_atom": -0.365, "structure_is_from": "the Materials Project"}, {"formula": "C", "share_of_atoms": 0.328}, {"formula": "NH3·H2O", "space_group": "Pbca", "share_of_atoms": 0.219, "formation_energy_eV_per_atom": -0.675}, {"formula": "CH4", "space_group": "I-43m", "share_of_atoms": 0.078, "formation_energy_eV_per_atom": -0.258, "structure_is_from": "the Materials Project"}], "energy_above_that_mixture_meV_per_atom": 183}, "measured": ["Measured at 173 K: a = 6.913 Å, b = 7.339 Å, c = 12.183 Å, α = 86.09°, β = 82.18° and γ = 63.75° (Attayibat et al., Acta Crystallographica E, 2006; COD 2208897). The relaxed volume is 6.1% smaller. In the measured cell, the relaxed fractional coordinates put every atom but H within 0.10 Å of its measured place, and every H within 0.30 Å. A measured place of H is often rough, above all where it was found with X-rays, which hardly see H and put it too near the atom that it is bonded to."], "notes_on_the_results": {"notes": ["DFT reaches this structure both by itself and after a learned potential has taken the relaxation's first steps. No distortion of lower symmetry was looked for, except any that an order of spins or orbitals brings, so the crystal may be unstable against one.", "Its volume ends 6% smaller than in the measured structure from which it began. The calculation leaves out thermal and zero-point expansion.", "The strongest bonds, judged by their lengths, form separate C₁₁H₁₆ON₄ groups, and the shortest contact between those is H–N at 1.91 Å. Between atoms other than H it is O–N at 2.86 Å.", "No moments survive from a start with parallel spins.", "The band gap is indirect, from the zone-boundary point k = (0, 0.5, 0) to the zone-boundary point k = (0.5, 0.5, 0.5). The least direct gap lies at the zone-boundary point k = (0, 0.5, 0). Here k is in the reciprocal axes of the conventional cell."]}, "run_times": {"relaxation_and_ground_state": ["The learned potential PET-MAD, first guess at the structure, which DFT may not use (64 atoms): 43 s on 4 vCPUs (AMD EPYC).", "r²SCAN+rVV10 single point, 2 runs (64 atoms, 18 k-points, spin-polarised): 9 to 26 s each on 16 vCPUs.", "r²SCAN+rVV10 relaxation, 4 runs (64 atoms): from 21 s (80 k-points, 2 steps) to 27 s (18 k-points, 14 steps) on 16 vCPUs (AMD EPYC), summing to 93 s.", "r²SCAN+rVV10 single point with band energies, 2 runs (64 atoms, 18 k-points): 11 s (bands at 30 k-points) and 23 s (bands at 90 k-points) on 16 vCPUs (AMD EPYC).", "Together these used 46 vCPU-minutes."]}}